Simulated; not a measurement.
{"formula": "MgZr3PdPt2In2", "space_group": "Amm2", "property": "relaxed structure and formation energy", "method": {"name": "r²SCAN", "program": "dft", "known_error": "On alloys and other crystals with few anions or none in our tests, it missed measured formation enthalpies by 0.05 eV per atom and volumes by 1.5% on average. Its competing phases and elements may have used any of our builds. Put on one zero, their energies agreed within 0.13 meV per atom in nine of ten, but about one magnetic run in fifty ended in another state."}, "notes": ["A learned potential took the relaxation's first steps, and DFT finished it. No distortion of lower symmetry was looked for, except any that an order of spins or orbitals brings, so the crystal may be unstable against one.", "The values with spin–orbit coupling rest on a further run, with no atom moved. All the others leave it out.", "The hull is built from a list of measured and predicted phases of these elements, in the same method. Most of those were relaxed by a learned potential and then loosely by DFT, which in a few left the potential's cell as it was.", "In our tests the cohesive energies of 22 transition metals missed by 0.4 eV per atom on average, and a compound carries its elements' errors in proportion.", "The states at the Fermi level are averaged over about 0.1 eV.", "A label such as Zr1 counts that element's sites, in the structure's order.", "Our list of phases has no other structure of this formula, so none was compared."], "values": {"formation_energy_eV_per_atom": -0.826, "energy_above_hull_meV_per_atom": 21, "cohesive_energy_eV_per_atom": 5.16, "band_gap_eV": 0.0, "states_at_fermi_level_per_eV_per_atom": 0.42, "unenhanced_sommerfeld_coefficient_mJ_per_K2_per_mol_of_atoms": 0.98, "density_g_per_cm3": 9.8, "volume_Å3_per_atom": 19.28, "magnetic_order": "none", "formation_energy_with_spin_orbit_eV_per_atom": -0.827, "band_gap_with_spin_orbit_eV": 0.0, "states_at_fermi_level_with_spin_orbit_per_eV_per_atom": 0.41, "dimensions_of_bonding": 3, "is_polar": true, "nearest_neighbours_Å": {"Mg–Pd": 2.59, "Pd–In": 2.68, "Mg–Pt": 2.77, "Zr–Pt": 2.79}, "neighbours": {"Mg": "2 Pd at 2.59 Å, 2 Pt at 2.77 Å and 6 Zr (2 at 3.05 and 4 at 3.19 Å)", "Zr1": "4 Pt at 2.88 Å, 2 Mg at 3.05 Å, 1 Pd at 3.05 Å, 4 In at 3.25 Å and 2 Zr at 3.57 Å", "Zr2": "4 Pt (2 at 2.79 and 2 at 3.00 Å), 1 Pd at 3.04 Å, 4 In (2 at 3.07 and 2 at 3.20 Å), 2 Mg at 3.19 Å and 2 Zr at 3.57 Å", "Pd": "2 Mg at 2.59 Å, 4 In at 2.68 Å and 3 Zr (2 at 3.04 and 1 at 3.05 Å)", "Pt": "1 Mg at 2.77 Å, 6 Zr (2 at 2.79, 2 at 2.88 and 2 at 3.00 Å) and 2 In at 2.82 and 2.83 Å", "In": "2 Pd at 2.68 Å, 2 Pt at 2.82 and 2.83 Å and 6 Zr (2 at 3.07, 2 at 3.20 and 2 at 3.25 Å)"}, "shortest_distances_of_other_pairs_Å": {"Mg–In": 3.34, "In–In": 3.49, "Mg–Mg": 3.57, "Pd–Pd": 3.57, "Pt–Pt": 3.57}, "lowest_mixture_of_other_formulas": [{"formula": "Zr2Pt2In", "space_group": "P4_2/mnm", "share_of_atoms": 0.556, "formation_energy_eV_per_atom": -1.063, "structure_is_from": "our own calculations"}, {"formula": "ZrIn", "space_group": "P4/mmm", "share_of_atoms": 0.222, "formation_energy_eV_per_atom": -0.434, "structure_is_from": "the Materials Project"}, {"formula": "MgPd", "space_group": "Pm-3m", "share_of_atoms": 0.222, "formation_energy_eV_per_atom": -0.717, "structure_is_from": "the Materials Project"}], "energy_above_that_mixture_meV_per_atom": 21}, "structure": {"cell": {"a": 3.575, "b": 13.133, "c": 7.392}, "sites": [["Mg", "2a", 0, 0, 0], ["Zr", "2b", 0.5, 0, 0.3338], ["Zr", "4e", 0.5, 0.1997, 0.9545], ["Pd", "2b", 0.5, 0, 0.7464], ["Pt", "4d", 0, 0.1629, 0.2378], ["In", "4d", 0, 0.1329, 0.6154]], "relaxed_in": "r²SCAN", "before_relaxation": {"source": "a calculated one from the Open Quantum Materials Database", "space_group": "Amm2", "cell": {"a": 3.561, "b": 13.228, "c": 7.475}, "sites": [["Mg", "2a", 0, 0, 0], ["Zr", "2b", 0.5, 0, 0.3308], ["Zr", "4e", 0.5, 0.1987, 0.9454], ["Pd", "2b", 0.5, 0, 0.7448], ["Pt", "4d", 0, 0.1636, 0.2308], ["In", "4d", 0, 0.133, 0.6066]]}}, "notes_on_the_results": {"notes": ["The formation energy is relative to hcp Mg, ω-Zr (lower in r²SCAN than its usual form), fcc Pd (ferromagnetic in r²SCAN, unlike the real metal; the moments lower that metal by about 10 meV per Pd atom), fcc Pt and tetragonal In.", "No lower state came from starting with parallel spins."]}, "run_times": {"relaxation_and_ground_state": ["The learned potential PET-MAD, first guess at the structure, which DFT may not use (9 atoms): 14 s on 4 vCPUs (AMD EPYC).", "r²SCAN single point, 5 runs (9 atoms): from 16 s (192 k-points, light settings) to 37 s (540 k-points) on 4 vCPUs (AMD EPYC), summing to 2.0 min.", "r²SCAN relaxation, 2 runs (9 atoms, 5 steps): 12 s (210 k-points) and 26 s (540 k-points) on 16 vCPUs (AMD EPYC).", "r²SCAN single point with band energies (9 atoms, 256 k-points, bands at 222 k-points): 22 s on 16 vCPUs (AMD EPYC).", "r²SCAN single point with density of states (9 atoms, 128 k-points, 1,024-point k-mesh for the density of states): 15 s on 16 vCPUs (AMD EPYC).", "r²SCAN+SOC single point with density of states (9 atoms, 128 k-points, 1,024-point k-mesh for the density of states): 38 s on 16 vCPUs (AMD EPYC).", "Together these used 39 vCPU-minutes."]}}